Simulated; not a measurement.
{"formula": "RbPbSb", "space_group": "P6_3mc", "property": "relaxed structure and formation energy", "method": {"name": "r²SCAN+rVV10", "program": "dft"}, "notes": ["A learned potential took the relaxation's first steps, and DFT finished it. No distortion of lower symmetry was looked for, except any that an order of spins or orbitals brings, so the crystal may be unstable against one.", "The values with spin–orbit coupling rest on a further run, with no atom moved. All the others leave it out.", "The hull is built from a list of measured and predicted phases of these elements, in the same method. Most of those were relaxed by a learned potential and then loosely by DFT, which in a few left the potential's cell as it was.", "Without spin–orbit coupling, which lowers free atoms of Tl, Pb, Bi and Po, the cohesive energy is too high.", "The formation energy is relative to bcc Rb, fcc Pb and rhombohedral Sb.", "Its two gaps alone don't show whether spin–orbit coupling has inverted the bands.", "Without spin–orbit coupling, the gap in r²SCAN+rVV10 of a compound of Pb, Bi or Po can be far wider than the real one, as it is in PbTe and Bi₂Te₃.", "With spin–orbit coupling a gap in r²SCAN+rVV10 is usually too narrow, unless the bands are inverted, so it needn't be nearer the real one than the gap without."], "caution": "Some of these results are doubtful; see the notes after them.", "values": {"formation_energy_eV_per_atom": -0.414, "energy_above_hull_meV_per_atom": 0, "cohesive_energy_eV_per_atom": 2.66, "band_gap_eV": 0.55, "gap_is_direct": false, "least_direct_gap_eV": 0.7, "density_g_per_cm3": 5.78, "volume_Å3_per_atom": 39.69, "magnetic_order": "none", "formation_energy_with_spin_orbit_eV_per_atom": -0.41, "band_gap_with_spin_orbit_eV": 0.22, "least_direct_gap_with_spin_orbit_eV": 0.27, "dimensions_of_bonding": 3, "is_polar": true, "nearest_neighbours_Å": {"Pb–Sb": 3.0, "Rb–Sb": 3.59}, "neighbours": {"Rb": "3 Sb at 3.59 Å, 3 Pb at 3.79 Å and 6 Rb at 4.57 Å [1 more Sb at 4.15 Å]", "Pb": "3 Sb at 3.00 Å and 3 Rb at 3.79 Å", "Sb": "3 Pb at 3.00 Å and 3 Rb at 3.59 Å [1 more Rb at 4.15 Å]"}, "lowest_mixture_of_other_formulas": [{"formula": "RbSb", "space_group": "P2_1/c", "share_of_atoms": 0.667, "formation_energy_eV_per_atom": -0.569, "structure_is_from": "the Materials Project"}, {"formula": "Pb", "share_of_atoms": 0.333}], "energy_above_that_mixture_meV_per_atom": -34}, "structure": {"cell": {"a": 4.569, "c": 13.174}, "sites": [["Rb", "2b", "1/3", "2/3", 0], ["Pb", "2a", 0, 0, 0.2063], ["Sb", "2b", "1/3", "2/3", 0.315]], "relaxed_in": "r²SCAN+rVV10", "before_relaxation": {"source": "a calculated one, made by putting other elements into a structure from the Materials Project or the Crystallography Open Database and relaxing it with the learned potential PET-OMat", "space_group": "P6_3mc", "cell": {"a": 4.718, "c": 13.144}, "sites": [["Rb", "2b", "1/3", "2/3", 0], ["Pb", "2a", 0, 0, 0.2114], ["Sb", "2b", "1/3", "2/3", 0.3181]]}}, "notes_on_the_results": {"notes": ["With a gap as narrow as this crystal's, r²SCAN+rVV10 can put the wrong valley lowest, as it does in Ge.", "Another structure of this formula, one from OQMD in space group Pnma, lies 2 meV per atom below the crystal, which counts as a tie, and its volume is about 3% smaller.", "The relaxed crystal is itself among the listed phases, one from our own calculations.", "No moments survive from a start with parallel spins.", "The band gap is indirect, from a point near k = (0.06, 0.04, 0) to Γ. At their nearest, the two edges' k-points lie 0.15 Å⁻¹ apart. The least direct gap lies at a point near k = (0.06, 0, 0). Here k is in the reciprocal axes of the conventional cell."], "on_the_method": {"known_error": "On compounds with a large volume per atom in our tests, it missed measured formation enthalpies by 0.06 eV per atom and volumes by 1.7% on average. Its competing phases and elements may have used any of our builds. Put on one zero, their energies agreed within 0.13 meV per atom in nine of ten, but about one magnetic run in fifty ended in another state."}}, "run_times": {"relaxation_and_ground_state": ["r²SCAN+rVV10 single point, 2 runs (6 atoms): 8 s (72 k-points) and 9 s (50 k-points, spin-polarised) on 4 vCPUs (AMD EPYC).", "r²SCAN+rVV10 relaxation, 2 runs (6 atoms): 17 s (147 k-points, 7 steps) and 18 s (192 k-points, 5 steps) on 4 vCPUs (AMD EPYC).", "r²SCAN+rVV10 single point with band energies, 5 runs (6 atoms, 147 k-points): from 7 s (bands at 3 k-points) to 16 s (bands at 58 k-points) on 4 vCPUs (AMD EPYC), summing to 53 s.", "r²SCAN+rVV10+SOC single point with band energies, 2 runs (6 atoms, 72 k-points): 9 s (bands at 10 k-points) and 10 s (with a search for the band edges over many further k-points) on 16 vCPUs (AMD EPYC).", "Together these used 12 vCPU-minutes."]}}